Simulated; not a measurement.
{"formula": "Hf4InSn", "space_group": "Cmmm", "property": "relaxed structure and formation energy", "method": {"name": "r²SCAN", "program": "dft", "known_error": "On alloys and other crystals with few anions or none in our tests, it missed measured formation enthalpies by 0.05 eV per atom and volumes by 1.5% on average. Its competing phases and elements may have used any of our builds. Put on one zero, their energies agreed within 0.13 meV per atom in nine of ten, but about one magnetic run in fifty ended in another state."}, "notes": ["A learned potential took the relaxation's first steps, and DFT finished it. No distortion of lower symmetry was looked for, except any that an order of spins or orbitals brings, so the crystal may be unstable against one.", "The values with spin–orbit coupling rest on a further run, with no atom moved. All the others leave it out.", "The hull is built from a list of measured and predicted phases of these elements, in the same method. Most of those were relaxed by a learned potential and then loosely by DFT, which in a few left the potential's cell as it was.", "In our tests the cohesive energies of 22 transition metals missed by 0.4 eV per atom on average, and a compound carries its elements' errors in proportion.", "The states at the Fermi level are averaged over about 0.1 eV.", "A label such as Hf1 counts that element's sites, in the structure's order.", "The formation energy is relative to hcp Hf, tetragonal In and grey Sn.", "Our list of phases has no other structure of this formula, so none was compared.", "r²SCAN puts grey tin, the reference for Sn, about 0.1 eV per atom too far below white tin, the metal (against the real difference in Mehl et al., arXiv:2010.07168). So a metal's formation energy can be about 0.1 eV too high for each Sn atom, as our fit to measured intermetallics also finds, with a wide scatter. That changes its energy above the hull only where elemental Sn is a competing phase."], "structure": {"cell": {"a": 4.398, "b": 13.638, "c": 4.406}, "sites": [["Hf", "4i", 0, 0.3294, 0], ["Hf", "4j", 0, 0.1712, 0.5], ["In", "2a", 0, 0, 0], ["Sn", "2c", 0.5, 0, 0.5]], "relaxed_in": "r²SCAN", "before_relaxation": {"source": "a calculated one from the Alexandria database", "space_group": "Cmmm", "cell": {"a": 4.407, "b": 13.714, "c": 4.427}, "sites": [["Hf", "4i", 0, 0.3292, 0], ["Hf", "4j", 0, 0.1716, 0.5], ["In", "2a", 0, 0, 0], ["Sn", "2c", 0.5, 0, 0.5]]}}, "values": {"formation_energy_eV_per_atom": -0.227, "energy_above_hull_meV_per_atom": 79, "cohesive_energy_eV_per_atom": 5.41, "band_gap_eV": 0.0, "states_at_fermi_level_per_eV_per_atom": 0.74, "unenhanced_sommerfeld_coefficient_mJ_per_K2_per_mol_of_atoms": 1.74, "density_g_per_cm3": 11.91, "volume_Å3_per_atom": 22.02, "magnetic_order": "none", "formation_energy_with_spin_orbit_eV_per_atom": -0.227, "band_gap_with_spin_orbit_eV": 0.0, "states_at_fermi_level_with_spin_orbit_per_eV_per_atom": 0.74, "dimensions_of_bonding": 3, "is_polar": false, "nearest_neighbours_Å": {"Hf–Hf": 3.08, "In–Sn": 3.11}, "neighbours": {"Hf1": "8 Hf (2 at 3.08, 2 at 3.09 and 4 at 3.11 Å), 2 In at 3.20 Å and 2 Sn at 3.20 Å [cuboctahedron]", "Hf2": "8 Hf (4 at 3.08 and 4 at 3.11 Å), 2 Sn at 3.21 Å and 2 In at 3.21 Å [cuboctahedron]", "In": "4 Sn at 3.11 Å and 8 Hf (4 at 3.20 and 4 at 3.21 Å) [cuboctahedron]", "Sn": "4 In at 3.11 Å and 8 Hf (4 at 3.20 and 4 at 3.21 Å) [cuboctahedron]"}, "lowest_mixture_of_other_formulas": [{"formula": "Hf5Sn3", "space_group": "P6_3/mcm", "share_of_atoms": 0.444, "formation_energy_eV_per_atom": -0.433, "structure_is_from": "the Materials Project"}, {"formula": "Hf2In", "space_group": "I4/mmm", "share_of_atoms": 0.333, "formation_energy_eV_per_atom": -0.22, "structure_is_by_analogy": true}, {"formula": "Hf3In", "space_group": "I4/mmm", "share_of_atoms": 0.222, "formation_energy_eV_per_atom": -0.185, "structure_is_by_analogy": true}], "energy_above_that_mixture_meV_per_atom": 79}, "notes_on_the_results": {"notes": ["No lower state came from starting with parallel or opposed spins."]}, "run_times": {"relaxation_and_ground_state": ["The learned potential PET-MAD, first guess at the structure, which DFT may not use (6 atoms): 8 s on 4 vCPUs (AMD EPYC).", "r²SCAN single point, 11 runs: from 8 s (6 atoms, 240 k-points, light settings) to 26 s (12 atoms, 120 k-points, spin-polarised, light settings) on 4 vCPUs (Intel Xeon), summing to 3.2 min.", "r²SCAN single point (12 atoms, 135 k-points, spin-polarised, light settings): 13 s on 16 vCPUs (Intel Xeon).", "r²SCAN relaxation (6 atoms, 288 k-points, 5 steps): 25 s on 4 vCPUs (Intel Xeon).", "r²SCAN relaxation (6 atoms, 672 k-points, 5 steps): 45 s on 16 vCPUs (Intel Xeon).", "r²SCAN single point with band energies (6 atoms, 324 k-points, bands at 286 k-points): 11 s on 16 vCPUs (Intel Xeon).", "r²SCAN single point with density of states (6 atoms, 189 k-points, 1,512-point k-mesh for the density of states): 32 s on 4 vCPUs (Intel Xeon).", "r²SCAN+SOC single point with density of states (6 atoms, 189 k-points, 1,512-point k-mesh for the density of states): 31 s on 16 vCPUs (Intel Xeon).", "Together these used 44 vCPU-minutes."]}}